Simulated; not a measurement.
{"formula": "La3Rh7Ge2", "space_group": "R-3m", "property": "electric field gradients and quadrupole couplings", "method": {"name": "r²SCAN", "program": "dft", "known_error": "In our tests on 74 crystals, 83 quadrupole couplings of various elements lay typically 10% from the measured ones, and within 25% four times in five, though small ones can be far off."}, "notes": ["The gradients are for atoms at rest. Vzz is the tensor's principal value of largest size. A coupling is the size of eQVzz/h, for the isotope's tabulated quadrupole moment Q (Stone, IAEA, INDC(NDS)-0833, 2021). A site's number counts its element's sites in the structure's order."], "caution": "Some of these results are doubtful; see the notes after them.", "structure": {"cell": {"a": 5.57, "c": 24.407}, "sites": [["La", "3a", 0, 0, 0], ["La", "6c", 0, 0, 0.1411], ["Rh", "3b", 0, 0, 0.5], ["Rh", "18h", 0.1648, 0.8352, 0.4102], ["Ge", "6c", 0, 0, 0.3328]], "relaxed_in": "r²SCAN", "starting_structure": "a calculated one from the Alexandria database"}, "values": {"sites": {"La1": {"Vzz_1e21_V_per_m2": 16.7, "asymmetry": 0.0, "Vzz_axis": "along c (towards a neighbouring La)", "isotope": "139La", "quadrupole_coupling_size_MHz": 83.0, "highest_NQR_line_MHz": 17.8}, "La2": {"Vzz_1e21_V_per_m2": 0.24, "asymmetry": 0.0, "Vzz_axis": "along c (towards a neighbouring La)", "isotope": "139La", "quadrupole_coupling_size_MHz": 1.21, "highest_NQR_line_MHz": 0.258}, "Rh1": {"Vzz_1e21_V_per_m2": -6.16, "asymmetry": 0.0}, "Rh2": {"Vzz_1e21_V_per_m2": -6.98, "asymmetry": 0.42}, "Ge": {"Vzz_1e21_V_per_m2": -9.16, "asymmetry": 0.0, "isotope": "73Ge", "quadrupole_coupling_size_MHz": 43.4, "highest_NQR_line_MHz": 7.24}}}, "ground_state": {"method": "r²SCAN", "program": "dft", "energy_above_hull_meV_per_atom": 42, "magnetic_order": "none"}, "notes_on_the_results": {"notes": ["At La2, a coarser mesh of k-points changes the gradient by 12%.", "At Rh1, Rh2 and Ge, a coarser mesh of k-points may change the gradient by up to a quarter, or by 0.04 × 10²¹ V/m² where it is small."]}, "run_times": {"this_property": ["r²SCAN single point with electric field gradients (12 atoms, 864 k-points): 11 s on 16 vCPUs (AMD EPYC).", "r²SCAN single point with electric field gradients (12 atoms, 450 k-points): 20 s on 4 vCPUs (AMD EPYC).", "Together these used 4.3 vCPU-minutes."]}}